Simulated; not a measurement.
{"reaction": "SiMe3(NMe2) + HF → SiMe3F + HNMe2", "what": "Exchange of NMe2 in (dimethylamino)trimethylsilane (DMATMS) with HF, in the gas", "ligands": {"Me": "methyl", "NMe2": "dimethylamido"}, "about": "Each species is calculated as one uncharged molecule in vacuum, in its lowest form found, whatever its form in a real solid, liquid or vapour. Molecules are chosen to fill series, and some have never been made.", "series": ["Exchange of X in SiMe3X with HF, in the gas", "Exchange of NMe2 in Si(NMe2)Z3 with HF, in the gas", "Exchange of NMe2 in SiMe3(NMe2) with a co-reactant, in the gas"], "method": {"program": "The DFT code, in Gaussian basis sets, with all electrons and scalar relativity (X2C).", "structures": "Shapes, conformers and spins were searched with the learned potential OrbMol-v2. The lowest few of each spin were then relaxed in PBE0-D3(BJ), which also gave the harmonic vibrations. That used x2c-TZVPPall on C and H, and the energies' basis on other atoms.", "energies": "Single points on those structures, each with a search for lower electronic states, in x2c-TZVPPall (quadruple zeta from K on) with added diffuse functions, and with no counterpoise correction. Open shells are unrestricted, and so is a singlet where that lowers it. Each species has the spin that is lowest in ωB97M-V, which is the main method. ωB97M(2) is a double hybrid.", "CCSD(T)": "On restricted Hartree–Fock orbitals, in x2c-TZVPPall, plus MP2's change on going to x2c-QZVPPall with added diffuse functions. Hf to Hg instead have cc-pwCVTZ-PP and cc-pwCVQZ-PP, with core potentials. The valence is correlated, with any shells just under it, and the rest is frozen. It isn't extrapolated to a complete basis.", "thermal_terms": "An ideal gas at 1 bar, of rigid rotors with PBE0-D3(BJ)'s unscaled harmonic vibrations. The entropy of modes under about 100 cm⁻¹ is damped by Grimme's formula. Only one conformer counts, so entropies and free energies of floppy molecules are rough. All the methods share these terms, and the spin–orbit shift.", "charges_and_bond_orders": "Intrinsic charges and spin populations come from the DFT code's own form of intrinsic atomic orbitals, and bond orders are Wiberg–Mayer indices in similar orbitals.", "spin_orbit_coupling": "Only degenerate radicals' first-order lowering is counted, from their PBE0 orbitals, or for a free atom from the DFT code's built-in PBE atom."}, "check_against_measurements": "This reaction counts as unchecked, as the check had too few cases like it. On 30 measured exchange enthalpies (nearly all the mean, per ligand, of replacing all of a centre's halides, methyls or hydrides with HF or water), ωB97M-V is off by a mean of 5 kJ/mol (11%), and passes the marks that were set beforehand.", "check_of_the_search": "Of 139 random reactions that were searched again, with 2.5 times the effort and other random starts, 0 of 263 species and 2 of 32 saddles came out over 4 kJ/mol lower. The largest fall in a barrier was 41 kJ/mol (13%). The reaction enthalpies moved by a mean of 0.1 kJ/mol (0.04%). That leaves out 1 whose repeat hadn't ended.", "products_less_reactants": {"enthalpy_at_298_K_kJ_per_mol": {"ωB97M-V": -95.1, "PBE0-D3(BJ)": -90.4, "r²SCAN-D4": -100.6, "ωB97M(2)": -94.0, "CCSD(T)": -92.5}, "agreement": "The 5 values agree on its sign. They span 10 kJ/mol, or 11% of ωB97M-V's.", "its_parts_kJ_per_mol": {"ωB97M-V electronic energy": -99.5, "spin–orbit shift": 0.0, "PBE0-D3(BJ) zero-point energy": 8.6, "heating to 298 K": -4.2}, "PBE0-D3(BJ)_entropy_at_298_K_J_per_mol_K": 19, "ωB97M-V_Gibbs_energy_at_1_bar_kJ_per_mol": {"298 K": -101, "500 K": -105, "700 K": -109}, "D3(BJ)_dispersion's_part_of_PBE0's_value_kJ_per_mol": 12.9}, "barrier": {"path": "One step, in the reactant's spin, in which one molecule of the co-reactant binds to the centre, and passes a hydrogen to the leaving ligand's donor atom. No other mechanism was searched, and one may be faster. Any complex of the two reactants isn't calculated here. Where a Lewis acid meets a base such as NH3 or H2O, the barrier from their complex can be higher by 100 kJ/mol or more.", "search": "It's the lowest found in 16 tries with the learned potential OrbMol-v2, refined in PBE0-D3(BJ). Only the potential's own saddle, which lies close by, was followed downhill to both sides.", "check_against_measurements": "This kind of step is unchecked, as the check had no such case. A check on 9 measured activation energies (of β-hydride elimination from alkyls of B, Al and Ga, and of the decay of SiH4, Si2H6 and GeH4) missed its marks, as only 5 gave a saddle in PBE0. With ωB97M-V added for such saddles, 9 of the same cases give one, and ωB97M-V is off by a mean of 10 kJ/mol (6.3%), and most on Si2H6, whose saddle lies under its products. Its changes between like molecules are 83% off, and too few are clear for a verdict.", "from_the_separate_reactants_to_the_saddle_without_tunnelling": {"enthalpy_at_298_K_kJ_per_mol": {"ωB97M-V": 8.5, "PBE0-D3(BJ)": 10.0, "r²SCAN-D4": 1.9, "ωB97M(2)": 11.2, "CCSD(T)": 17.1}, "agreement": "The 5 values leave its sign open, as at least one is within 4 kJ/mol of zero. They span 15 kJ/mol, or 180% of ωB97M-V's.", "its_parts_kJ_per_mol": {"ωB97M-V electronic energy": 3.5, "spin–orbit shift": 0.0, "PBE0-D3(BJ) zero-point energy": 11.3, "heating to 298 K": -6.3}, "PBE0-D3(BJ)_entropy_at_298_K_J_per_mol_K": -157, "ωB97M-V_Gibbs_energy_at_1_bar_kJ_per_mol": {"298 K": 55, "500 K": 89, "700 K": 122}, "D3(BJ)_dispersion's_part_of_PBE0's_value_kJ_per_mol": -8.5}, "saddle_in_PBE0-D3(BJ)": {"imaginary_wavenumber_cm⁻¹": 252, "breaking": [{"bond": "F–H", "length_Å": 1.391, "order": 0.2}, {"bond": "Si–N", "length_Å": 1.894, "order": 0.6}], "forming": [{"bond": "N–H", "length_Å": 1.093, "order": 0.63}, {"bond": "Si–F", "length_Å": 2.254, "order": 0.16}], "moving_hydrogen's_intrinsic_charge_e": 0.36, "centre's_intrinsic_charge_e": 1.3, "atoms_Å": "Si 0.000 0.000 0.000; C 0.931 -1.651 -0.133; H 1.998 -1.442 -0.251; H 0.830 -2.284 0.753; H 0.629 -2.241 -1.003; C 0.788 0.824 1.474; H 1.819 1.070 1.205; H 0.842 0.149 2.331; H 0.268 1.737 1.753; C 0.193 0.752 -1.694; H -0.622 0.451 -2.356; H 0.161 1.838 -1.625; H 1.130 0.428 -2.153; C -2.288 -1.575 -0.643; N -1.725 -0.689 0.371; C -1.886 -1.218 1.724; H -2.193 -1.117 -1.625; H -3.346 -1.750 -0.437; H -1.766 -2.533 -0.646; H -1.283 -2.118 1.860; H -2.934 -1.465 1.904; H -1.573 -0.465 2.445; F -1.560 1.616 0.178; H -2.093 0.338 0.313"}}, "rates": {"method": "Transition-state theory for this one path, with no tunnelling or recrossing, for a free precursor molecule in 100 Pa of the co-reactant. It's capped where the step or its reverse would outrun the collisions of hard spheres 5 Å across. Where the two bind by over about 90 kJ/mol, most of the precursor can be held as their complex, and reacts more slowly than this. It's the forward rate alone, in the high-pressure limit, so a small molecule at a reactor's pressure can be far slower, and a surface far faster. The rates aren't checked against measurements, and an error of 10 kJ/mol changes one 8-fold at 300 °C. The methods share their entropies, whose error can be tenfold too, and isn't in the spread.", "200 °C": {"log10_of_the_rate_per_s": {"ωB97M-V": 0.7, "PBE0-D3(BJ)": 0.5, "r²SCAN-D4": 1.4, "ωB97M(2)": 0.4, "CCSD(T)": -0.2}, "spread_across_methods_in_powers_of_ten": 1.7, "in_ωB97M-V": {"set_by": "the saddle", "ΔH_kJ_per_mol": 7, "log10_of_the_prefactor_of_exp(−ΔH/RT)_per_s": 1.4}}, "300 °C": {"log10_of_the_rate_per_s": {"ωB97M-V": 0.9, "PBE0-D3(BJ)": 0.7, "r²SCAN-D4": 1.5, "ωB97M(2)": 0.6, "CCSD(T)": 0.1}, "spread_across_methods_in_powers_of_ten": 1.4, "in_ωB97M-V": {"set_by": "the saddle", "ΔH_kJ_per_mol": 6, "log10_of_the_prefactor_of_exp(−ΔH/RT)_per_s": 1.4}}, "400 °C": {"log10_of_the_rate_per_s": {"ωB97M-V": 1.0, "PBE0-D3(BJ)": 0.9, "r²SCAN-D4": 1.5, "ωB97M(2)": 0.8, "CCSD(T)": 0.3}, "spread_across_methods_in_powers_of_ten": 1.2, "in_ωB97M-V": {"set_by": "the saddle", "ΔH_kJ_per_mol": 6, "log10_of_the_prefactor_of_exp(−ΔH/RT)_per_s": 1.4}}}, "species": [{"species": "SiMe3(NMe2)", "name": "(dimethylamino)trimethylsilane (DMATMS)", "formula": "C5H15NSi", "spin": "singlet", "starts_relaxed": {"by the learned potential": 24, "by DFT, until clearly higher": 1}, "in_PBE0-D3(BJ)": {"bonds_to_the_centre": [{"ligand": "Me", "count": 3, "distances_Å": {"Si–C": 1.871}, "bond_order": 0.88, "relaxed_force_constant_N_per_m": 285, "ligand's_intrinsic_charge_e": -0.3}, {"ligand": "NMe2", "count": 1, "distances_Å": {"Si–N": 1.735}, "bond_order": 0.84, "relaxed_force_constant_N_per_m": 375, "ligand's_intrinsic_charge_e": -0.37}], "angles_degrees": {"C–Si–C": [109, 110], "C–Si–N": [108, 113]}, "centre's_charge_e": {"intrinsic": 1.29, "Bader": 2.93}, "dipole_moment_D": 0.19, "highest_filled_level_eV": -6.03, "orbital_gap_eV": 5.78, "zero_point_energy_kJ_per_mol": 507.0, "entropy_at_298_K_J_per_mol_K": 431, "strongest_harmonic_infrared_bands_[cm⁻¹,km/mol]": [[854, 170], [870, 142], [1020, 134], [1271, 107], [2961, 193]], "atoms_Å": "Si 0.000 0.000 0.000; C 1.215 -1.249 -0.681; H 2.166 -0.756 -0.898; H 1.407 -2.047 0.040; H 0.869 -1.705 -1.610; C 0.744 0.875 1.477; H 1.713 1.300 1.202; H 0.903 0.184 2.307; H 0.120 1.698 1.832; C -0.365 1.272 -1.333; H -0.801 0.800 -2.217; H -1.072 2.025 -0.975; H 0.543 1.792 -1.649; C -2.029 -1.846 -0.319; N -1.422 -0.846 0.523; C -2.383 -0.205 1.385; H -1.278 -2.348 -0.930; H -2.792 -1.430 -0.996; H -2.522 -2.613 0.291; H -2.883 -0.947 2.020; H -3.170 0.328 0.828; H -1.895 0.514 2.045"}}, {"species": "HF", "name": "hydrogen fluoride", "formula": "HF", "smiles": "F", "spin": "singlet"}, {"species": "SiMe3F", "name": "fluorotrimethylsilane", "formula": "C3H9FSi", "spin": "singlet", "starts_relaxed": {"by the learned potential": 16, "by DFT, until clearly higher": 1}, "in_PBE0-D3(BJ)": {"bonds_to_the_centre": [{"ligand": "Me", "count": 3, "distances_Å": {"Si–C": 1.86}, "bond_order": 0.87, "relaxed_force_constant_N_per_m": 297, "ligand's_intrinsic_charge_e": -0.3}, {"ligand": "F", "count": 1, "distances_Å": {"Si–F": 1.615}, "bond_order": 0.65, "relaxed_force_constant_N_per_m": 473, "ligand's_intrinsic_charge_e": -0.57}], "angles_degrees": {"C–Si–C": [112], "C–Si–F": [107]}, "centre's_charge_e": {"intrinsic": 1.48, "Bader": 2.98}, "dipole_moment_D": 1.84, "highest_filled_level_eV": -8.59, "orbital_gap_eV": 8.31, "zero_point_energy_kJ_per_mol": 297.4, "entropy_at_298_K_J_per_mol_K": 352, "strongest_harmonic_infrared_bands_[cm⁻¹,km/mol]": [[767, 56], [867, 258], [913, 175], [1279, 124], [3134, 46]], "atoms_Å": "Si 0.000 0.000 0.000; C 0.758 -0.578 -1.597; H 1.051 0.270 -2.221; H 0.049 -1.184 -2.166; H 1.647 -1.185 -1.412; C -0.429 -1.427 1.113; H 0.450 -2.041 1.320; H -0.827 -1.074 2.066; H -1.184 -2.067 0.650; C -1.467 1.104 -0.296; H -1.873 1.477 0.646; H -2.263 0.562 -0.813; H -1.193 1.964 -0.910; F 1.115 0.883 0.765"}}, {"species": "HNMe2", "name": "dimethylamine", "formula": "C2H7N", "smiles": "CNC", "spin": "singlet"}], "run_times": ["search over shapes, conformers and spins, with the learned potential OrbMol-v2, 4 runs (2 to 22 atoms): 10 to 35 s each on 4 vCPUs (AMD EPYC).", "PBE0-D3(BJ) relaxations and vibrations, in the DFT code (22 atoms): 59 s on 8 vCPUs (AMD EPYC).", "single points in four functionals, with PBE0's charges and bond orders, in the DFT code, 2 runs (22 to 24 atoms): 65 to 69 s each on 8 vCPUs (AMD EPYC).", "PBE0-D3(BJ) relaxations and vibrations, in the DFT code, 3 runs (2 to 14 atoms): 4 to 35 s each on 4 vCPUs (AMD EPYC).", "single points in four functionals, with PBE0's charges and bond orders, in the DFT code, 3 runs (2 to 14 atoms): 9 to 53 s each on 4 vCPUs (AMD EPYC).", "CCSD(T) in a triple-zeta basis, and MP2 in a quadruple-zeta one, in the DFT code, 2 runs (14 to 22 atoms): 22 to 221 s each on 16 vCPUs (AMD EPYC).", "CCSD(T) in a triple-zeta basis, and MP2 in a quadruple-zeta one, in the DFT code (2 atoms): 3 s on 4 vCPUs (AMD EPYC).", "CCSD(T) in a triple-zeta basis, and MP2 in a quadruple-zeta one, in the DFT code (10 atoms): 11 s on 8 vCPUs (AMD EPYC).", "search for the saddle point, with the learned potential OrbMol-v2 (24 atoms): 304 s on 4 vCPUs (AMD EPYC).", "PBE0-D3(BJ) saddle search and vibrations, in the DFT code (24 atoms): 64 s on 8 vCPUs (AMD EPYC).", "CCSD(T) in a triple-zeta basis, and MP2 in a quadruple-zeta one, in the DFT code (24 atoms): 265 s on 32 vCPUs (AMD EPYC)."]}